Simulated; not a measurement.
{"formula": "HfZrO4", "space_group": "P2_1", "property": "a dopant's or impurity's charge states, levels and formation energy", "of": {"defect": "P on Zr's site"}, "series": ["Guests on Zr's site in HfZrO4 (P2_1)", "P on Zr's site in different crystals"], "results": {"r²SCAN": {"method": {"name": "r²SCAN supercell at one k-point, searched from several starting structures in PBEsol, with more supplied afterwards, corrected for its size, and set against HSE06's band edges, with the energies of the states that are stable or nearly so from a larger supercell of 192 atoms", "program": "VASP 6.6.1 for the supercells and the alignment of the band edges, and our DFT code for the host's permittivities, gap in HSE06 and competing phases, with our own scripts for the search, the relaxations and the size correction", "known_error": "As it's run here, 16 levels of single donors were 0.12 eV from measured ones on average, or 39% of their mean depth. It gave no value for 4 more, which may be the harder ones. The tests of the method as it's run here weren't blind: the calculation, and our rules for which values count, were refined after results on those cases had been seen, though nothing was fitted to them. With earlier builds and no larger supercell, a blind test missed our pass mark on 20 donors, whose depths were 0.15 eV from measured ones on average (75% of the mean depth). Formation energies were checked only for 8 interstitial 3d metals in Si, and were 0.43 eV (16%) from measured ones on average, and mostly too low.", "formation_energies": "They are VASP's, all raised by 0.04 eV, which is our DFT code's difference from it on single points at a charge of +1, each with its own elements. That is because VASP's PAW files here are lighter."}, "values": {"host_band_gap_in_HSE06_eV": 5.71, "stable_charges": [1, -1, -3, -5], "further_charges_may_be_stable": true, "transition_levels": [{"charges": "+1/-1", "above_valence_band_eV": 3.25, "below_conduction_band_eV": 2.46}, {"charges": "-1/-3", "above_valence_band_eV": 4.7, "below_conduction_band_eV": 1.01}, {"charges": "-3/-5", "above_valence_band_eV": 5.08, "below_conduction_band_eV": 0.62}], "formation_energy_with_fermi_level_at_valence_band_top_eV": {"+1": -0.17, "0": 3.41, "-1": 6.32, "-2": 11.42, "-3": 15.72, "-4": 21.29, "-5": 25.89}, "formation_energy_with_fermi_level_in_mid_gap_eV": 2.68, "growth_for_these_energies": {"favours_the_defect": "most", "chemical_potentials_from_elements_at_0_K_eV": {"P": 0.0, "Zr": -4.17}, "in_equilibrium_with": ["the phases into which the crystal would decompose, in its place", "elemental P", "solid Hf₂O(PO₄)₂ from the Materials Project", "solid ZrO₂ from the Materials Project", "solid HfO₂ from the Materials Project"]}}, "bader_charges": {"method": "Bader's partition of r²SCAN's density in our DFT code, on VASP's structures and spins, in units of e. They are usually much smaller than formal charges.", "by_the_cell's_charge": {"+1": {"guest": 3.83, "atom_that_it_replaces": 2.69, "nearest_neighbours": [{"element": "O", "count": 4, "mean_charge": -1.54, "in_the_perfect_crystal": -1.35}]}, "−1": {"guest": 2.3, "atom_that_it_replaces": 2.69, "nearest_neighbours": [{"element": "O", "count": 3, "mean_charge": -1.49, "in_the_perfect_crystal": -1.35}]}, "−3": {"guest": 1.09, "atom_that_it_replaces": 2.69, "nearest_neighbours": [{"element": "O", "count": 2, "mean_charge": -1.48, "in_the_perfect_crystal": -1.35}]}, "−5": {"guest": -0.13, "atom_that_it_replaces": 2.69, "nearest_neighbours": [{"element": "O", "count": 1, "mean_charge": -1.42, "in_the_perfect_crystal": -1.36}]}}}, "second_code": {"method": "Our DFT code repeated the stable states in r²SCAN as single points on VASP's structures and spins, with its own PAW files and its own energies of the elements. It then searched each for a lower electronic state, with the spin free and the atoms held. The structures, the band edges, any change in a larger supercell and any hydrogen-like estimate are taken from the first calculation, so those aren't checked.", "levels_above_valence_band": {"(+1/−1)": {"VASP_eV": 3.25, "dft_eV": 3.24, "difference_as_percent_of_the_gap": -0.1}, "(−1/−3)": {"VASP_eV": 4.7, "dft_eV": 4.72, "difference_as_percent_of_the_gap": 0.4}, "(−3/−5)": {"VASP_eV": 5.08, "dft_eV": 5.07, "difference_as_percent_of_the_gap": -0.2}}, "formation_energy_from_the_elements_in_mid_gap": {"VASP_eV": 6.81, "dft_eV": 6.84, "difference_as_percent": 0.5}, "search_by_charge": {"+1": "It found no state more than 0.05 eV lower.", "−1": "It found no state more than 0.05 eV lower.", "−3": "It found no state more than 0.05 eV lower.", "−5": "It found no state more than 0.05 eV lower."}}}, "HSE06": {"method": {"name": "HSE06 supercell at one k-point, with the atoms relaxed from where r²SCAN left them after a search in PBEsol, and from the structures that were supplied afterwards, and corrected for its size, with r²SCAN's changes of energy in a larger supercell of 192 atoms", "program": "Our DFT code, after the semilocal runs in VASP 6.6.1, with our own scripts for the search, the relaxations and the size correction", "known_error": "As it's run here, 19 levels of single donors were 0.10 eV from measured ones on average, or 32% of their mean depth. It gave no value for 1 more, which may be the harder ones. The tests of the method as it's run here weren't blind: the calculation, and our rules for which values count, were refined after results on those cases had been seen, though nothing was fitted to them. With an earlier build of VASP, no larger supercell and the atoms held, a blind test missed our pass mark on 20 donors, whose depths were 0.13 eV from measured ones on average (59% of the mean depth)."}, "values": {"host_band_gap_eV": 5.74, "stable_charges": [1, -1, -3, -5], "further_charges_may_be_stable": true, "transition_levels": [{"charges": "+1/-1", "above_valence_band_eV": 3.33, "below_conduction_band_eV": 2.41}, {"charges": "-1/-3", "above_valence_band_eV": 4.84, "below_conduction_band_eV": 0.89}, {"charges": "-3/-5", "above_valence_band_eV": 5.15, "below_conduction_band_eV": 0.59}]}}, "DD-RSH-CAM": {"method": {"name": "DD-RSH-CAM supercell at one k-point, with the atoms relaxed from where r²SCAN left them after a search in PBEsol, and from the structures that were supplied afterwards, and corrected for its size, with r²SCAN's changes of energy in a larger supercell of 192 atoms", "program": "Our DFT code, after the semilocal runs in VASP 6.6.1, with our own scripts for the search, the relaxations and the size correction", "known_error": "As it's run here, 20 levels of single donors were 0.15 eV from measured ones on average, or 50% of their mean depth, and mostly too deep. The tests of the method as it's run here weren't blind: the calculation, and our rules for which values count, were refined after results on those cases had been seen, though nothing was fitted to them. With an earlier build of VASP, no larger supercell and the atoms held, a blind test missed our pass mark on 17 donors, whose depths were 0.19 eV from measured ones on average (79% of the mean depth)."}, "values": {"host_band_gap_eV": 6.72, "stable_charges": [1, -1, -3, -5], "further_charges_may_be_stable": true, "transition_levels": [{"charges": "+1/-1", "above_valence_band_eV": 4.1, "below_conduction_band_eV": 2.63}, {"charges": "-1/-3", "above_valence_band_eV": 5.57, "below_conduction_band_eV": 1.15}, {"charges": "-3/-5", "above_valence_band_eV": 5.8, "below_conduction_band_eV": 0.92}]}}}, "formation_energy_from_the_elements_in_mid_gap": {"about": "The guest comes from its element at 0 K, and any atom that it replaces returns to its own, so no compound limits their chemical potentials. The Fermi level is in the middle of HSE06's gap, and each method has its own lowest charge there. The elements have r²SCAN's structures and magnetic orders in each method, but for weak moments and moves worth under 0.05 eV, and any change that r²SCAN found in a larger supercell is added in each. Unless it's noted otherwise, the r²SCAN and rev-vdW-DF2 values are VASP's, shifted by our DFT code's difference from it on single points in r²SCAN. The HSE06 value comes from the same code and supercells as its levels, with no dispersion forces. The rev-vdW-DF2 value comes from single points in VASP on r²SCAN's structures and spins, at each charge within 0.5 eV of the lowest in r²SCAN. HSE06's and rev-vdW-DF2's formation energies haven't been checked against measurements. HSE06's value rests on elemental Zr, and a hybrid is poorly suited to a metal with partly filled d bands.", "r²SCAN": {"program": "VASP, shifted towards our DFT code", "charge": 1, "energy_eV": 6.84}, "HSE06": {"program": "our DFT code", "charge": 1, "energy_eV": 6.53, "by_charge_with_fermi_level_at_valence_band_top_eV": {"+1": 3.66, "−1": 10.32, "−3": 20.01, "−5": 30.31}}, "rev-vdW-DF2": {"program": "VASP, shifted towards our DFT code", "charge": 1, "energy_eV": 6.98}, "agreement": {"on_the_sign": "they agree", "spread_eV": 0.45, "spread_as_percent_of_the_mean_size": 7}}, "explaining_quantities": {"about": "These are for the first supercell, and the charges that came out stable, except those whose energy is only an estimate. Each functional relaxes from the last one's structure, and stops once it's predicted to gain under 8 meV more (16 in r²SCAN, after its first step), so distances may be a few hundredths of an Å off its own minimum, or still the last one's. One k-point can split bonds that should be equal, by as much as 6% for a soft centre in a narrow gap, and so a splitting of that size doesn't show a real distortion. A guest's move off its site may be false too. Orbitals are Kohn–Sham ones at the supercell's one k-point, which misses the band edges, and count from that functional's own valence-band top with no correction for the cell's charge, so they aren't transition levels. The nearest atoms needn't all be bonded.", "host_band_edges_on_r²SCAN's_structure_with_the_mean_potentials_aligned": {"r²SCAN": {"valence_band_top_eV": 0.0, "conduction_band_bottom_eV": 4.57}, "HSE06": {"valence_band_top_eV": -0.73, "conduction_band_bottom_eV": 4.98}}, "host_static_permittivity_in_r²SCAN_principal_values": [20.5, 24.6, 25.8], "r²SCAN": {"moments_and_shares": "within VASP's atomic spheres", "nearest_atoms_of_the_replaced_atom_Å": {"O": [2.04, 2.14, 2.14, 2.15, 2.17, 2.27, 2.27]}, "by_charge": {"+1": {"nearest_atoms_Å": {"O": [1.56, 1.58, 1.6, 1.6, 2.66, 2.67, 2.75]}, "guest_off_its_site_Å": 0.27, "largest_move_of_a_host_atom_Å": 0.85, "the_cell's_moment_μB": 0, "highest_filled_orbital": {"eV": 0.04, "percent_on_the_guest": 0}, "lowest_empty_orbital": {"eV": 4.59, "percent_on_the_guest": 0}}, "-1": {"nearest_atoms_Å": {"O": [1.66, 1.69, 1.71, 2.65, 2.7, 2.79, 2.95]}, "guest_off_its_site_Å": 0.58, "largest_move_of_a_host_atom_Å": 0.34, "the_cell's_moment_μB": 0, "highest_filled_orbital": {"eV": 1.58, "percent_on_the_guest": 38}, "lowest_empty_orbital": {"eV": 4.62, "percent_on_the_guest": 0}}, "-3": {"nearest_atoms_Å": {"O": [1.66, 1.71, 2.76, 2.92, 2.98, 3.0], "Hf": [2.86]}, "guest_off_its_site_Å": 0.97, "largest_move_of_a_host_atom_Å": 1.04, "the_cell's_moment_μB": 0, "highest_filled_orbital": {"eV": 2.84, "percent_on_the_guest": 39}, "lowest_empty_orbital": {"eV": 4.59, "percent_on_the_guest": 1}}, "-5": {"nearest_atoms_Å": {"O": [1.78, 2.37, 2.5, 2.82], "Hf": [2.51, 2.71], "Zr": [2.89]}, "guest_off_its_site_Å": 1.21, "largest_move_of_a_host_atom_Å": 0.97, "the_cell's_moment_μB": 0, "highest_filled_orbital": {"eV": 2.59, "percent_on_the_guest": 36}, "lowest_empty_orbital": {"eV": 4.61, "percent_on_the_guest": 0}}}}, "HSE06": {"moments_and_shares": "Hirshfeld's and Voronoi's, in our DFT code", "nearest_atoms_of_the_replaced_atom_Å": {"O": [2.04, 2.13, 2.14, 2.15, 2.16, 2.25, 2.26]}, "by_charge": {"+1": {"nearest_atoms_Å": {"O": [1.56, 1.56, 1.58, 1.59, 2.66, 2.68, 2.77]}, "guest_off_its_site_Å": 0.26, "largest_move_of_a_host_atom_Å": 0.84, "the_cell's_moment_μB": 0, "highest_filled_orbital": {"eV": 0.02, "percent_on_the_guest": 0}, "lowest_empty_orbital": {"eV": 5.79, "percent_on_the_guest": 0}}, "-1": {"nearest_atoms_Å": {"O": [1.64, 1.68, 1.69, 2.65, 2.71, 2.8, 2.96]}, "guest_off_its_site_Å": 0.59, "largest_move_of_a_host_atom_Å": 0.35, "the_cell's_moment_μB": 0, "highest_filled_orbital": {"eV": 1.84, "percent_on_the_guest": 44}, "lowest_empty_orbital": {"eV": 5.81, "percent_on_the_guest": 0}}, "-3": {"nearest_atoms_Å": {"O": [1.66, 1.7, 2.76, 2.93, 2.99, 3.0], "Hf": [2.85]}, "guest_off_its_site_Å": 0.99, "largest_move_of_a_host_atom_Å": 1.05, "the_cell's_moment_μB": 0, "highest_filled_orbital": {"eV": 3.19, "percent_on_the_guest": 48}, "lowest_empty_orbital": {"eV": 5.75, "percent_on_the_guest": 4}}, "-5": {"nearest_atoms_Å": {"O": [1.78, 2.35, 2.51, 2.82], "Hf": [2.51, 2.7], "Zr": [2.89]}, "guest_off_its_site_Å": 1.21, "largest_move_of_a_host_atom_Å": 0.98, "the_cell's_moment_μB": 0, "highest_filled_orbital": {"eV": 2.94, "percent_on_the_guest": 46}, "lowest_empty_orbital": {"eV": 5.79, "percent_on_the_guest": 0}}}}, "DD-RSH-CAM": {"moments_and_shares": "Hirshfeld's and Voronoi's, in our DFT code", "nearest_atoms_of_the_replaced_atom_Å": {"O": [2.03, 2.12, 2.12, 2.13, 2.16, 2.25, 2.29]}, "by_charge": {"+1": {"nearest_atoms_Å": {"O": [1.54, 1.55, 1.57, 1.58, 2.69, 2.71, 2.79]}, "guest_off_its_site_Å": 0.26, "largest_move_of_a_host_atom_Å": 0.84, "the_cell's_moment_μB": 0, "highest_filled_orbital": {"eV": -0.02, "percent_on_the_guest": 0}, "lowest_empty_orbital": {"eV": 6.8, "percent_on_the_guest": 0}}, "-1": {"nearest_atoms_Å": {"O": [1.63, 1.65, 1.68, 2.7, 2.78, 2.82, 3.02]}, "guest_off_its_site_Å": 0.62, "largest_move_of_a_host_atom_Å": 0.38, "the_cell's_moment_μB": 0, "highest_filled_orbital": {"eV": 2.12, "percent_on_the_guest": 47}, "lowest_empty_orbital": {"eV": 6.81, "percent_on_the_guest": 0}}, "-3": {"nearest_atoms_Å": {"O": [1.64, 1.69, 2.78, 2.97, 2.97], "Hf": [2.85], "Zr": [3.03]}, "guest_off_its_site_Å": 0.99, "largest_move_of_a_host_atom_Å": 1.09, "the_cell's_moment_μB": 0, "highest_filled_orbital": {"eV": 3.58, "percent_on_the_guest": 49}, "lowest_empty_orbital": {"eV": 6.76, "percent_on_the_guest": 4}}, "-5": {"nearest_atoms_Å": {"O": [1.79, 2.33, 2.54, 2.85], "Hf": [2.51, 2.71], "Zr": [2.9]}, "guest_off_its_site_Å": 1.21, "largest_move_of_a_host_atom_Å": 0.99, "the_cell's_moment_μB": 0, "highest_filled_orbital": {"eV": 3.21, "percent_on_the_guest": 48}, "lowest_empty_orbital": {"eV": 6.78, "percent_on_the_guest": 0}}}}}, "structure": {"host": {"relaxed_in": "r²SCAN", "relaxed_by": "our DFT code", "cell": {"a": 5.051, "b": 5.078, "c": 5.266, "beta": 90.03}, "sites": [["Hf", "2a", 0.2324, 0, 0.032], ["Zr", "2a", 0.234, 0.501, 0.4687], ["O", "2a", 0.0368, 0.2497, 0.7328], ["O", "2a", 0.0386, 0.7501, 0.7708], ["O", "2a", 0.428, 0.1385, 0.3663], ["O", "2a", 0.4337, 0.6431, 0.1328]], "starting_structure": "an ordered model of a disordered alloy, made by putting other elements into a structure from the Materials Project or the Crystallography Open Database and relaxing it with the learned potential PET-OMat"}, "defect_in_r²SCAN": {"supercell_vectors_Å": [[-0.005, 0.0, 10.532], [10.099, 0.0, 5.265], [-0.002, 10.155, 5.266]], "the_16_nearest_atoms_from_the_guest_by_charge_Å": {"+1": [["O", 1.17, 0.76, 0.7], ["O", -0.9, 1.05, -0.75], ["O", 0.73, -1.18, -0.78], ["O", -0.95, -0.83, 0.98], ["O", 1.27, 1.24, -1.98], ["O", -1.7, -1.29, -1.61], ["O", -1.4, 1.59, 1.76], ["O", 1.54, -1.68, 1.85], ["Zr", -2.51, -2.37, 0.06], ["Hf", -0.2, -2.36, -2.53], ["Zr", 2.57, -2.42, 0.1], ["Hf", 2.52, 0.08, 2.49], ["Hf", -2.52, 0.13, 2.5], ["O", 0.91, 0.91, 3.34], ["Zr", -2.46, 2.6, 0.22], ["Hf", -0.01, 2.66, -2.44]], "-1": [["O", 1.26, 0.56, 0.91], ["O", 0.51, -1.57, -0.36], ["O", 0.48, 0.7, -1.48], ["O", -2.01, -1.31, -1.13], ["O", -1.59, -1.31, 1.74], ["O", -2.13, 1.45, -1.08], ["O", -1.7, 1.43, 1.94], ["O", 1.15, -1.82, 2.3], ["O", 0.42, 3.25, -0.35], ["Hf", -0.61, -2.48, -2.1], ["Hf", 2.21, 0.0, -2.48], ["Hf", -0.64, 2.58, -2.08], ["Zr", 2.19, -2.53, 0.56], ["Zr", 2.16, 2.6, 0.5], ["O", 3.14, 1.3, -0.89], ["O", 3.15, -1.25, -1.08]], "-3": [["O", 0.83, 0.88, 1.13], ["O", 0.16, 0.97, -1.4], ["O", -0.26, -2.75, -0.09], ["Hf", 1.78, -0.02, -2.24], ["O", -2.41, -1.29, -1.04], ["O", -2.0, -1.23, 1.85], ["O", 0.73, -1.72, 2.36], ["Zr", 1.65, -2.47, 0.56], ["O", -2.46, 1.49, -0.95], ["O", 2.8, 1.31, -0.7], ["O", -2.06, 1.48, 2.04], ["Zr", 1.8, 2.68, 0.61], ["O", 2.86, -1.27, -0.99], ["O", 0.7, -1.79, -2.73], ["Hf", -1.04, -2.54, -1.96], ["O", 0.06, 3.4, -0.24]], "-5": [["O", 0.44, 1.53, -0.8], ["O", -0.23, -2.31, 0.46], ["O", 0.9, 1.36, 1.89], ["Hf", 1.76, 0.19, -1.77], ["Hf", -0.92, -2.1, -1.44], ["O", -2.57, -1.03, -0.55], ["Zr", 1.72, -2.08, 1.04], ["O", -2.33, 1.82, -0.44], ["O", 0.89, -1.65, -2.39], ["O", -1.93, -0.9, 2.31], ["O", 2.96, -0.93, -0.51], ["O", 0.83, -1.4, 2.88], ["O", 2.97, 1.64, -0.18], ["Hf", -0.88, 3.03, -1.45], ["Zr", 1.76, 2.9, 1.08], ["Hf", -3.14, 0.46, -1.79]]}}}, "notes": {"on all the methods": ["Charges from +1 to −5 were calculated, in a supercell of 96 atoms whose images lie 10.5 Å apart. There, at one mean-value k-point, away from Γ, VASP relaxed 62 defect structures with PBEsol, and then, with r²SCAN, the best at each charge that the defect held. A relaxation stops, often at its first step in the second functional, once it is predicted to gain under 4 meV more in the first or 8 meV in the second (16 after its first step), and that gain is counted. One that runs out of steps may have up to 50 meV left. The size correction (after Kumagai and Oba) uses a static permittivity of 20 to 26 by axis. Of the structures in PBEsol, 36 began from random distortions, at charges of +1, 0 and −1. Where PBEsol left other forms near the best there, the lowest few were relaxed in r²SCAN too. Last, four in PBEsol began from the best structure of a nearby charge. That stage found no clearly lower state that is counted. After all that, four more structures were supplied, since other runs of ours suggested a lower state or a further stable charge. At −4 there was one that we had relaxed from the same defect's structure in a like crystal. At −2, −3 and −5 there were three that we had relaxed from the structure that was supplied at the next charge. Each was relaxed in r²SCAN in the first supercell and, if it was sound there, in the larger one, which decides. At −2, −3, −4 and −5 it gave the only state that the defect holds by itself in r²SCAN. This study's search in PBEsol hadn't reached −2, −3, −4 and −5.", "Only the nearest neighbours are listed, so longer bonds may be left out.", "Every value leaves out spin–orbit coupling, which in r²SCAN narrows the host's gap by 0.03 eV (1%).", "The host was relaxed with its symmetry kept. On a coarser k-mesh that both codes took, VASP's gap with the supercell's PAW files differs from our DFT code's in HSE06 by −0.027 eV (−0.5%), and in DD-RSH-CAM by −0.045 eV (−0.7%). The conduction-band bottom is set by our DFT code's gap, so depths below it from VASP's cells would change by as much against VASP's own.", "DD-RSH-CAM's share of exact exchange comes from the electronic permittivity in r²SCAN, and wasn't made self-consistent. Fitted to the screening in the random-phase approximation on r²SCAN's bands, its inverse range is 1.51 Å⁻¹.", "The search can still miss a lower structure. In 91 settled defects of a random sample, twelve further random starting structures at each charge that they held lowered the least energy at some Fermi level by over 0.1 eV in 11, in r²SCAN's first supercell. The median of those falls was 0.4 eV (17% of the gap), and the largest 1.9 eV. Counting unstable charges too, 27 of 424 states fell by over 0.1 eV. This record's values include no such further random structures.", "To scale any error here, 0.1 eV is 1.8% of this crystal's gap in HSE06. The tests and other runs of ours that the methods' notes cite mostly used earlier builds of the programs."], "on r²SCAN": ["Aligned by the mean electrostatic potential, HSE06's valence-band top lies 0.73 eV below r²SCAN's, and its conduction-band bottom 0.41 eV above r²SCAN's, whose gap is 4.57 eV with the supercell's settings. Unless it is said below, a deep level stays put while those edges move, so its depth changes by that edge's shift.", "With r²SCAN, VASP also relaxed the states that are stable or nearly so in a larger supercell, of 192 atoms whose images lie 14.3 Å apart, and corrected them likewise. That changed their energies by +0.12 eV at +1, 0.00 eV at 0, −0.03 eV at −1, 0.00 eV at −2, +0.02 eV at −3, +0.08 eV at −4 and +0.04 eV at −5. The results include those changes, while the structures and the relaxation that follows a capture are the first cell's. Any other charge takes the change of the nearest one that was repeated. Counting from the valence-band top, the first cell alone gave (+1/−1) at 3.32 eV; (−1/−3) at 4.67 eV; (−3/−5) at 5.08 eV. A still larger cell might move the formation energy by up to as much again, either way.", "The level (+1/−1) takes more than one electron at once (negative U), and there the charge 0 lies 0.34 eV higher. The level (−1/−3) takes more than one electron at once (negative U), and there the charge −2 lies 0.40 eV higher. The level (−3/−5) takes more than one electron at once (negative U), and there the charge −4 lies 0.49 eV higher.", "At a charge of +1, it has 4 O at 1.56 to 1.60 Å, where Zr had 7 O at 2.04 to 2.26 Å (of which 3 O are now 2.66 to 2.75 Å away), and lies 0.3 Å off the site, and one O atom has moved 0.8 Å towards the defect's site. At a charge of −5, it has 1 O at 1.78 Å, where Zr had 7 O at 2.04 to 2.26 Å (of which 6 O are now 2.37 to 3.70 Å away), and lies 1.2 Å off the site, and one O atom has moved 1.0 Å away from the defect's site.", "These energies put the crystal 19 meV per atom above its competing phases of other formulas, which is within the functional's error, so it is taken as level with them, which narrows the chemical potentials' range or fixes them.", "Of that relaxation, 0.31 eV is the correction for the cell's size, mostly for the ions' polarisation beyond it. The motion and its forces are only those within the cell. By the forces that set off that motion, the phonons' mean energy is 71 meV, and so the Huang–Rhys factor is 18. That makes the band 0.70 eV wide at half its height in the cold, and 0.75 eV at 300 K. The two states' parabolas cross 0.55 eV up, which is the classical barrier to capture without light. Any error in HSE06's gap passes into these energies. That isn't among the levels above, since the state at a charge of 0 misses being stable by 0.34 eV where it comes nearest. In that state, with one unpaired electron and 48% of the atoms' spin on one P, it has 3 O at 1.56 to 1.59 Å, where Zr had 7 O at 2.04 to 2.26 Å (of which 4 O are now 2.52 to 3.05 Å away), and lies 0.7 Å off the site. Stiff modes rule the phonons' mean energy, so the Huang–Rhys factor is a lower bound. The hole is taken from its band's edge, though by this method it first traps itself in this crystal, by 0.58 eV, which would lower the zero-phonon line by as much. In our tests of an earlier version of this method in GaN, emission peaks were 0.15 to 0.9 eV too low, or 4 to 26% of its gap.", "At a charge of −5 the correction for the cell's size is 2.3 eV. It takes the charge as a point, and hasn't been tested here at so high a charge, so what rests on that state is less sure than usual. The study stops at a charge of −5, though the defect may have room for more electrons. So a level may be missing, and the formation energy too high where the Fermi level is high.", "O₂ is taken as no richer than at 1000 K and 1 bar, and all else is at 0 K. With the Fermi level less than 0.17 eV above the valence-band top, or less than 0.53 eV below the conduction-band bottom, its energy is below zero, so it would form until it had pushed the Fermi level back.", "The size correction reaches 2.3 eV in the first supercell, so the energy at a charge of −4 and −5 is less sure. HSE06 often makes so wide a gap too narrow, by a few tenths of an eV or, in the widest, by over 2 eV, so levels may lie further from one edge or both than is given, and one just inside the true gap may be missed. The edges' error also passes into the formation energies of charged states, and of those with a shallow or localised carrier.", "The chemical potentials rest on energies at 0 K in r²SCAN, by our DFT code, of the elements, the host and any competing phases, each relaxed within its symmetry and searched for lower magnetic states in small cells. Those phases were picked from lists of known and predicted crystals by earlier calculations and learned potentials' estimates, so one may have been missed. Unmeasured cells that seem to be only the host with a little of the guest weren't counted."], "on HSE06": ["Our DFT code then relaxed the perfect cell and seven of the defect's structures in HSE06, on the same lattice. The perfect cell's atoms moved by up to 0.02 Å, which gained 0.13 eV, and the defect's structures were given the same moves beforehand. The valence-band top and the gap of 5.74 eV are HSE06's by our DFT code for the crystal's own cell, whose atoms were relaxed likewise, but on a k-mesh and with its symmetry kept. That widened the gap by 0.03 eV.", "At each structure's end our DFT code searched for a lower electronic state, with the net spin free. The atoms were held in that search, so it can miss a state that is lower only once they have moved. For the states that count it found none more than 0.03 eV lower.", "Last, this hybrid relaxed the defect straight from each supplied structure. At −2, −3, −4 and −5 that gave the state that counts, whose gain on relaxing is from there.", "With r²SCAN, VASP also relaxed the states that are stable or nearly so in a larger supercell, of 192 atoms whose images lie 14.3 Å apart, and corrected them likewise. That changed their energies by +0.12 eV at +1, 0.00 eV at 0, −0.03 eV at −1, 0.00 eV at −2, +0.02 eV at −3, +0.08 eV at −4 and +0.04 eV at −5. HSE06 wasn't run in that cell, and its energies at those charges are given the same changes. Any other charge takes the change of the nearest one that was repeated.", "As the Fermi level rises through the gap, the defect's charge goes from +1 to −1, then −3, then −5. (+1/−1) lies 3.33 eV above the valence-band top and 2.41 eV below the conduction-band bottom. It takes more than one electron at once (negative U), and there the charge 0 lies 0.47 eV higher. (−1/−3) lies 4.84 eV above the valence-band top and 0.89 eV below the conduction-band bottom. It takes more than one electron at once (negative U), and there the charge −2 lies 0.51 eV higher. (−3/−5) lies 5.15 eV above the valence-band top and 0.59 eV below the conduction-band bottom. It takes more than one electron at once (negative U), and there the charge −4 lies 0.58 eV higher.", "Counting from the valence-band top, the study from r²SCAN's energies, in HSE06's gap of 5.71 eV on r²SCAN's structure, has (+1/−1) at 3.25 eV; (−1/−3) at 4.70 eV; (−3/−5) at 5.08 eV.", "At a charge of +1, it has 4 O at 1.56 to 1.59 Å, where Zr had 7 O at 2.03 to 2.26 Å (of which 3 O are now 2.66 to 2.77 Å away), and lies 0.3 Å off the site, and one O atom has moved 0.8 Å towards the defect's site. At a charge of −1, it has 3 O at 1.64 to 1.69 Å, where Zr had 7 O at 2.03 to 2.26 Å (of which 4 O are now 2.65 to 2.96 Å away), and lies 0.6 Å off the site. At a charge of −5, it has 1 O at 1.78 Å, where Zr had 7 O at 2.03 to 2.26 Å (of which 6 O are now 2.35 to 3.71 Å away), and lies 1.2 Å off the site, and one O atom has moved 1.0 Å away from the defect's site.", "The defect's own relaxation in HSE06 gained 0.03 eV at +1, 0.03 eV at 0, 0.02 eV at −1, 0.01 eV at −2, 0.02 eV at −3, 0.02 eV at −4 and 0.02 eV at −5.", "The following capture's numbers are only for information, and aren't settled, since one of its two states isn't counted as stable. At a charge of 0 the defect can capture an electron from the conduction-band bottom, which frees 2.87 eV. The atoms then move, by 2.3 amu^½ Å in mass-weighted distance, and give 1.43 eV to phonons, so the emission peaks at 1.44 eV. Of that relaxation, 0.33 eV is the correction for the cell's size, mostly for the ions' polarisation beyond it. The motion and its forces are only those within the cell. By the forces that set off that motion, the phonons' mean energy is 83 meV, and so the Huang–Rhys factor is 17. That makes the band 0.81 eV wide at half its height in the cold, and 0.84 eV at 300 K. The two states' parabolas cross 0.36 eV up, which is the classical barrier to capture without light. Any error in HSE06's gap passes into these energies. This capture is at the level (0/−1), 2.86 eV above the valence-band top and 2.87 eV below the conduction-band bottom. That isn't among the levels above, since the state at a charge of 0 misses being stable by 0.47 eV where it comes nearest. In that state, with one unpaired electron and 52% of the atoms' spin on one P, it has 3 O at 1.56 to 1.59 Å, where Zr had 7 O at 2.03 to 2.26 Å (of which 4 O are now 2.54 to 3.07 Å away), and lies 0.7 Å off the site.", "At a charge of −5 the correction for the cell's size is 2.1 eV. It takes the charge as a point, and hasn't been tested here at so high a charge, so what rests on that state is less sure than usual. The study stops at a charge of −5, though the defect may have room for more electrons. So a level may be missing where the Fermi level is high.", "HSE06 often makes so wide a gap too narrow, by a few tenths of an eV or, in the widest, by over 2 eV, so levels may lie further from one edge or both than is given, and one just inside the true gap may be missed."], "on DD-RSH-CAM": ["Our DFT code then relaxed the perfect cell and seven of the defect's structures in DD-RSH-CAM, on the same lattice. The perfect cell's atoms moved by up to 0.06 Å, which gained 0.25 eV, and the defect's structures were given the same moves beforehand. The valence-band top and the gap of 6.72 eV are DD-RSH-CAM's by our DFT code for the crystal's own cell, whose atoms were relaxed likewise, but on a k-mesh and with its symmetry kept. That widened the gap by 0.06 eV. DD-RSH-CAM's share of exact exchange falls from 100% at short range to 20% at long range, which is the inverse of the crystal's electronic permittivity, and is half way between at 0.3 Å. Where a band edge is made of d levels whose shell isn't full, DD-RSH-CAM's gap can be far too wide: by 1 to 3 eV in the monoxides from MnO to NiO (Liu et al., 2020, J. Phys.: Condens. Matter 32, 015502). In our tests it is 0.7 eV too wide in TiO₂, whose shell is empty, and in LiCoO₂, whose cobalt has no moment, it is 6.5 eV where HSE06 gives 4.2.", "At each structure's end our DFT code searched for a lower electronic state, with the net spin free. The atoms were held in that search, so it can miss a state that is lower only once they have moved. For the states that count it found none more than 0.03 eV lower.", "Last, this hybrid relaxed the defect straight from each supplied structure. At −2, −3, −4 and −5 that gave the state that counts, whose gain on relaxing is from there.", "With r²SCAN, VASP also relaxed the states that are stable or nearly so in a larger supercell, of 192 atoms whose images lie 14.3 Å apart, and corrected them likewise. That changed their energies by +0.12 eV at +1, 0.00 eV at 0, −0.03 eV at −1, 0.00 eV at −2, +0.02 eV at −3, +0.08 eV at −4 and +0.04 eV at −5. DD-RSH-CAM wasn't run in that cell, and its energies at those charges are given the same changes. Any other charge takes the change of the nearest one that was repeated.", "As the Fermi level rises through the gap, the defect's charge goes from +1 to −1, then −3, then −5. (+1/−1) lies 4.10 eV above the valence-band top and 2.63 eV below the conduction-band bottom. It takes more than one electron at once (negative U), and there the charge 0 lies 0.55 eV higher. (−1/−3) lies 5.57 eV above the valence-band top and 1.15 eV below the conduction-band bottom. It takes more than one electron at once (negative U), and there the charge −2 lies 0.56 eV higher. (−3/−5) lies 5.80 eV above the valence-band top and 0.92 eV below the conduction-band bottom. It takes more than one electron at once (negative U), and there the charge −4 lies 0.61 eV higher.", "Counting from the valence-band top, the study from r²SCAN's energies, in HSE06's gap of 5.7 eV, has (+1/−1) at 3.25 eV; (−1/−3) at 4.70 eV; (−3/−5) at 5.08 eV. That puts (+1/−1) 2.46 eV, (−1/−3) 1.01 eV and (−3/−5) 0.62 eV below HSE06's conduction-band bottom.", "At a charge of +1, it has 4 O at 1.54 to 1.58 Å, where Zr had 7 O at 2.03 to 2.29 Å (of which 3 O are now 2.69 to 2.79 Å away), and lies 0.3 Å off the site, and one O atom has moved 0.8 Å towards the defect's site. At a charge of −1, it has 3 O at 1.63 to 1.68 Å, where Zr had 7 O at 2.03 to 2.29 Å (of which 4 O are now 2.70 to 3.02 Å away), and lies 0.6 Å off the site. At a charge of −3, it has 2 O at 1.64 to 1.69 Å, where Zr had 7 O at 2.03 to 2.29 Å (of which 5 O are now 2.78 to 3.31 Å away), and lies 1.0 Å off the site, and one O atom has moved 1.1 Å away from the defect's site. At a charge of −5, it has 1 O at 1.79 Å, where Zr had 7 O at 2.03 to 2.29 Å (of which 6 O are now 2.33 to 3.75 Å away), and lies 1.2 Å off the site, and one O atom has moved 1.0 Å away from the defect's site.", "The defect's own relaxation in DD-RSH-CAM gained 0.10 eV at +1, 0.09 eV at 0, 0.07 eV at −1, 0.08 eV at −2, 0.09 eV at −3, 0.10 eV at −4 and 0.08 eV at −5.", "At a charge of −5 the correction for the cell's size is 2.2 eV. It takes the charge as a point, and hasn't been tested here at so high a charge, so what rests on that state is less sure than usual. The study stops at a charge of −5, though the defect may have room for more electrons. So a level may be missing where the Fermi level is high."]}, "run_times": ["HSE06 single point, with a search for lower states, in our DFT code, 2 runs (96 atoms): 343 to 774 s each on 8 vCPUs (AMD EPYC).", "HSE06 relaxation, with a search for lower states, in our DFT code, 4 runs (96 atoms): 505 to 1,372 s each on 8 vCPUs (AMD EPYC).", "HSE06 band edges of the host in our DFT code (12 atoms): 17 s on 16 vCPUs (AMD EPYC).", "HSE06 relaxation of the host's own cell in our DFT code (12 atoms): 60 s on 8 vCPUs (Intel Xeon).", "HSE06 band edges of the host in our DFT code (12 atoms): 54 s on 8 vCPUs (Intel Xeon).", "DD-RSH-CAM single point, with a search for lower states, in our DFT code (96 atoms): 1,252 s on 8 vCPUs (AMD EPYC).", "DD-RSH-CAM relaxation, with a search for lower states, in our DFT code, 4 runs (96 atoms): 1,147 to 2,384 s each on 8 vCPUs (AMD EPYC).", "DD-RSH-CAM band edges of the host in our DFT code (12 atoms): 31 s on 16 vCPUs (AMD EPYC).", "DD-RSH-CAM relaxation of the host's own cell in our DFT code (12 atoms): 119 s on 8 vCPUs (AMD EPYC).", "DD-RSH-CAM band edges of the host in our DFT code (12 atoms): 67 s on 8 vCPUs (AMD EPYC).", "HSE06 relaxation, with a search for lower states, in our DFT code, 4 runs (96 atoms): 24 to 41 s each on one H100.", "DD-RSH-CAM relaxation, with a search for lower states, in our DFT code, 4 runs (96 atoms): 36 to 64 s each on one H100.", "HSE06 single point of a reference in our DFT code, 2 runs (2 to 4 atoms): 20 to 41 s each on 8 vCPUs (AMD EPYC).", "r²SCAN single point, with a search for lower states, in our DFT code, 5 runs (96 atoms): 56 to 298 s each on 8 vCPUs (AMD EPYC, AMD EPYC 9755, Intel Xeon).", "r²SCAN single point of a reference in our DFT code, 2 runs (2 to 4 atoms): 3 to 8 s each on 8 vCPUs (AMD EPYC)."]}